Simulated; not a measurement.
{"fragment": "CH3O", "formula": "CH3O", "covered_by": "(MeCp)*, 3 in the cell, or 1.6 a nm²", "abbreviations": {"MeCp": "methylcyclopentadienyl, C6H7"}, "face": "Ir(211)", "about": "Part of a network of reactions for the thermal atomic layer deposition of Ir on itself. The slab was cut from the crystal at rev-vdW-DF2's lattice (a = 3.859 Å), and is 8.5 Å thick, with its lowest 50% of atoms held. It has (111) terraces three atoms wide, between (100) steps. In rev-vdW-DF2's tests of this slab with Cl, CO and an adatom, a finer k-mesh than the energies' moved an energy of adsorption by up to 0.008 eV (0.4%), a wider cell (where the site was the same) by 0.009 eV (0.5%), and more held layers by 0.02 eV (1.2%), where the percentages are of those energies' mean size.", "method": "Plane-wave PAW DFT in our DFT code. rev-vdW-DF2 made the structures and vibrations, from starts that learned potentials proposed, and r²SCAN+rVV10, optB88-vdW and RPBE are single points on those structures. optB88-vdW is close kin to rev-vdW-DF2, so their agreement shows little. RPBE has no dispersion, so it binds large fragments too weakly, to the slab and to each other. A star marks what is adsorbed. Energies are electronic, with no zero-point energy unless they say so. PET-MAD ran with D3 dispersion. The slab is Ir120, with its lowest 60 atoms held, in a cell of 1.82 nm² by 25 Å, with a dipole correction. Its k-mesh is 2×2 shifted for structures and 2×2 shifted for energies, which are extrapolated from a Gaussian smearing of 0.2 eV. Each energy had a search for lower electronic states. rev-vdW-DF2's also tested for a magnet, and the other methods have spin only where it found one. In a bond or a structure the slab's atoms are marked (s) and the layer's (l), and z is from the slab's highest atom under the layer alone. Atoms count as bonded within 1.22 times the sum of their covalent radii plus 0.1 Å, and hollows of different stacking aren't told apart. Wavenumbers are with the slab held still, so by the reduced mass the stretch of a bond to one of its atoms is too low, by up to about half where that atom is much the lighter. The layer is held still too, so the stretch of a heavy atom's bond to one of its light atoms can be several times too low. The layer's copies are spectators, and whatever the equation names is added to them. Every structure has that same count, which stay whole on the slab but are arranged anew, and its energy is taken against the layer alone, as its own search arranged it, which needn't be the lowest way. What is added can squeeze the spectators into the rest of a small cell, which can cost more than on a wide face at this coverage. Only a metal atom that is added, bare or in a complex, may bond to spectators, and not if one of its ligands is their like. Any other bond to one counts as another species, and so as another step. Whether such a layer would form, or last at a process's temperature, isn't tested here.", "the_layer_alone_in_rev-vdW-DF2": {"copies_by_their_bonds": {"C to 1 Ir (×5)": 2, "C to 1 Ir (×4)": 1}}, "known_errors": ["Against 9 binding energies of H, O and small molecules on Ru, Rh and Ir, derived from measurements, the mean absolute error was 0.33 eV (29% of the mean size) in rev-vdW-DF2, 0.49 (43%) in r²SCAN+rVV10, 0.33 (29%) in optB88-vdW and 0.29 (25%) in RPBE. In rev-vdW-DF2, all of them were too strong. RPBE's error is mostly that of NH₃ and two alkanes, which it binds too weakly or not at all. In rev-vdW-DF2, 7 differences between them of over 0.2 eV (0.61 on average) were 25% off, and 100% had the right sign. So rev-vdW-DF2 missed our pass mark (0.2 eV and 25%, with differences under 50% off and 85% right in sign). Trends between faces are barely tested. No measured case had a halogen, a precursor or a large ligand, or was on Mo or a compound.", "That check is of clean faces. Among spectators only two values were checked, water's binding among O on Ru and CO's barrier to burning among O on Rh (with 0.44 of a layer, against the measured 0.5), and the mean absolute error was 0.18 eV (20% of the mean size) in rev-vdW-DF2, 0.33 (37%) in r²SCAN+rVV10, 0.18 (21%) in optB88-vdW and 0.27 (30%) in RPBE. These are too few for a pass.", "A lower arrangement may exist. A fragment that is no step's reactant has seldom had such a start.", "Of 161 random states and tops on covered faces, a search twice as long from another seed found one lower by over 0.1 eV for 29 (18%), by 1.12 eV at most, and only a higher one for 25. It found one for 1 of the 2 that had none.", "In 14 random cases with no spin in the narrower cells, VASP's r²SCAN+rVV10 gave the saddles' heights over their two ends within 0.008 eV of this program's on average (1.0% of their mean size), and 0.04 eV at worst."], "search": "The learned potential PET-MAD relaxed 66 starts, and then 32 changes to the lowest. Some were set aside, as it bonded to a spectator (4 starts); it broke up (1 start). Another learned potential relaxed the lowest again. DFT relaxed 4 of the proposed structures.", "reaction": "CH4(g) + H2O(g) → CH3O* + 1.5 H2(g)", "its_energy_eV": {"covered": {"rev-vdW-DF2": 0.39, "r²SCAN+rVV10": 0.35, "optB88-vdW": 0.3, "RPBE": 1.18, "range": "0.88 eV, 159% of their mean size (0.09 eV without RPBE)", "signs": "agree"}, "clean": {"rev-vdW-DF2": 0.26, "r²SCAN+rVV10": 0.21, "optB88-vdW": 0.18, "RPBE": 0.98}}, "rise_from_the_clean_face_eV": {"rev-vdW-DF2": 0.13, "r²SCAN+rVV10": 0.14, "optB88-vdW": 0.11, "RPBE": 0.2, "range": "0.09 eV, 62% of their mean size (0.03 eV without RPBE)", "signs": "agree"}, "in_rev-vdW-DF2": {"bonded": "O to 2 Ir", "bonded_on_the_clean_face": "O to 2 Ir", "bonds_to_the_slab_Å": {"O5–Ir(s)": [2.1, 2.11]}, "own_bonds_Å": {"C1–H2": 1.1, "C1–H3": 1.1, "C1–H4": 1.1, "C1–O5": 1.44}, "bader_charge_e": -0.44, "bader_charges_e": {"C1": 0.46, "H2": 0.02, "H3": 0.03, "H4": 0.0, "O5": -0.95}, "work_function_eV": {"the_layer_alone": 4.12, "with_it": 4.02}, "wavenumbers_cm-1": "81 141 149 231 334 361 963 1121 1127 1398 1416 1425 2894 2968 2991", "to_the_nearest_spectators_Å": ["H4–H(l) 2.25", "H3–H(l) 2.81", "O5–H(l) 4.16"], "structure_Å": "C1 0.00 0.00 2.23; H2 0.24 -0.92 2.78; H3 0.83 0.25 1.55; H4 -0.16 0.82 2.95; O5 -1.22 -0.21 1.51; Ir(s) -1.82 1.08 -0.06; Ir(s) -1.27 -1.60 -0.06; H(l) -0.97 2.91 2.73; H(l) 3.36 1.32 2.12; H(l) -4.41 -2.60 2.70"}, "notes": ["Some of the clean face's values are from a cell of another width."], "run_times": ["a search for a fragment's layers with the learned potential PET-MAD (224 atoms): 5,634 s on 16 vCPUs (AMD EPYC).", "anneals by molecular dynamics, and relaxations with a learned potential, and not DFT (159 atoms): 67 s on one shared H100.", "relaxations with a learned potential, and not DFT, 2 runs (159 to 164 atoms): 1 to 2 s each on one shared H100.", "rev-vdW-DF2 relaxation of a slab in our DFT code, 8 runs (159 to 164 atoms): 339 to 920 s each on 16 vCPUs (AMD EPYC, Intel Xeon).", "rev-vdW-DF2 single point on a slab in our DFT code, with a search for lower electronic states, 4 runs (159 to 164 atoms): 77 to 561 s each on 16 vCPUs (AMD EPYC).", "a search for a fragment's poses with the learned potential PET-MAD (125 atoms): 176 s on 16 vCPUs (Intel Xeon).", "a search for a fragment's poses among spectators with the learned potential PET-MAD (164 atoms): 533 s on 16 vCPUs (AMD EPYC).", "r²SCAN+rVV10 single point on a slab in our DFT code, with a search for lower electronic states, 2 runs (159 to 164 atoms): 339 to 360 s each on 16 vCPUs (AMD EPYC, Intel Xeon).", "optB88-vdW single point on a slab in our DFT code, with a search for lower electronic states, 2 runs (159 to 164 atoms): 210 to 352 s each on 16 vCPUs (Intel Xeon).", "RPBE single point on a slab in our DFT code, with a search for lower electronic states, 2 runs (159 to 164 atoms): 77 to 82 s each on 16 vCPUs (AMD EPYC).", "rev-vdW-DF2 force constants of an adsorbate by finite differences in our DFT code (164 atoms): 1,339 s on 16 vCPUs (AMD EPYC)."]}